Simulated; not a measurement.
{"formula": "C6H14O6", "space_group": "P2_1", "property": "electric field gradients and quadrupole couplings", "method": {"name": "r²SCAN+rVV10", "program": "dft", "known_error": "In our tests on 74 crystals, 83 quadrupole couplings of various elements lay typically 10% from the measured ones, and within 25% four times in five, though small ones can be far off."}, "notes": ["The gradients are for atoms at rest. Vzz is the tensor's principal value of largest size. A coupling is the size of eQVzz/h, for the isotope's tabulated quadrupole moment Q (Stone, IAEA, INDC(NDS)-0833, 2021). A site's number counts its element's sites in the structure's order.", "Our tests had no ²H. Where water or a CH₃, NH₃ or NH₄ group turns, a measured coupling is an average, and can be far smaller.", "The remaining notes are on the crystal's structure and ground state.", "In a crystal of molecules, the gap in r²SCAN+rVV10 was typically 35 to 45% narrower than by G₀W₀ in our tests."], "caution": "Some of these results are doubtful; see the notes after them.", "values": {"sites": {"C1": {"Vzz_1e21_V_per_m2": 3.7, "asymmetry": 0.28}, "C2": {"Vzz_1e21_V_per_m2": 3.78, "asymmetry": 0.21}, "C3": {"Vzz_1e21_V_per_m2": 3.75, "asymmetry": 0.12}, "C4": {"Vzz_1e21_V_per_m2": 3.87, "asymmetry": 0.16}, "C5": {"Vzz_1e21_V_per_m2": 3.67, "asymmetry": 0.25}, "C6": {"Vzz_1e21_V_per_m2": 3.69, "asymmetry": 0.26}, "H1": {"Vzz_1e21_V_per_m2": 2.58, "asymmetry": 0.07, "isotope": "2H", "quadrupole_coupling_size_MHz": 0.178, "highest_NQR_line_MHz": 0.137}, "H2": {"Vzz_1e21_V_per_m2": 2.58, "asymmetry": 0.06, "isotope": "2H", "quadrupole_coupling_size_MHz": 0.178, "highest_NQR_line_MHz": 0.137}, "H3": {"Vzz_1e21_V_per_m2": 3.01, "asymmetry": 0.2, "isotope": "2H", "quadrupole_coupling_size_MHz": 0.208, "highest_NQR_line_MHz": 0.166}, "H4": {"Vzz_1e21_V_per_m2": 2.61, "asymmetry": 0.07, "isotope": "2H", "quadrupole_coupling_size_MHz": 0.18, "highest_NQR_line_MHz": 0.138}, "H5": {"Vzz_1e21_V_per_m2": 2.71, "asymmetry": 0.08, "isotope": "2H", "quadrupole_coupling_size_MHz": 0.187, "highest_NQR_line_MHz": 0.144}, "H6": {"Vzz_1e21_V_per_m2": 2.97, "asymmetry": 0.16, "isotope": "2H", "quadrupole_coupling_size_MHz": 0.205, "highest_NQR_line_MHz": 0.162}, "H7": {"Vzz_1e21_V_per_m2": 2.68, "asymmetry": 0.07, "isotope": "2H", "quadrupole_coupling_size_MHz": 0.185, "highest_NQR_line_MHz": 0.142}, "H8": {"Vzz_1e21_V_per_m2": 3.23, "asymmetry": 0.19, "isotope": "2H", "quadrupole_coupling_size_MHz": 0.223, "highest_NQR_line_MHz": 0.178}, "H9": {"Vzz_1e21_V_per_m2": 2.57, "asymmetry": 0.05, "isotope": "2H", "quadrupole_coupling_size_MHz": 0.178, "highest_NQR_line_MHz": 0.136}, "H10": {"Vzz_1e21_V_per_m2": 2.89, "asymmetry": 0.19, "isotope": "2H", "quadrupole_coupling_size_MHz": 0.2, "highest_NQR_line_MHz": 0.159}, "H11": {"Vzz_1e21_V_per_m2": 3.05, "asymmetry": 0.17, "isotope": "2H", "quadrupole_coupling_size_MHz": 0.211, "highest_NQR_line_MHz": 0.167}, "H12": {"Vzz_1e21_V_per_m2": 2.65, "asymmetry": 0.08, "isotope": "2H", "quadrupole_coupling_size_MHz": 0.183, "highest_NQR_line_MHz": 0.141}, "H13": {"Vzz_1e21_V_per_m2": 2.53, "asymmetry": 0.05, "isotope": "2H", "quadrupole_coupling_size_MHz": 0.175, "highest_NQR_line_MHz": 0.133}, "H14": {"Vzz_1e21_V_per_m2": 2.99, "asymmetry": 0.17, "isotope": "2H", "quadrupole_coupling_size_MHz": 0.207, "highest_NQR_line_MHz": 0.164}, "O1": {"Vzz_1e21_V_per_m2": -15.8, "asymmetry": 0.97, "isotope": "17O", "quadrupole_coupling_size_MHz": 9.79, "highest_NQR_line_MHz": 2.6}, "O2": {"Vzz_1e21_V_per_m2": -15.4, "asymmetry": 1.0, "isotope": "17O", "quadrupole_coupling_size_MHz": 9.51, "highest_NQR_line_MHz": 2.52}, "O3": {"Vzz_1e21_V_per_m2": -16.3, "asymmetry": 0.94, "Vzz_axis": "at 89° to the line to its nearest atom, an H", "isotope": "17O", "quadrupole_coupling_size_MHz": 10.1, "highest_NQR_line_MHz": 2.7}, "O4": {"Vzz_1e21_V_per_m2": -15.2, "asymmetry": 0.98, "isotope": "17O", "quadrupole_coupling_size_MHz": 9.43, "highest_NQR_line_MHz": 2.5}, "O5": {"Vzz_1e21_V_per_m2": -16.4, "asymmetry": 0.93, "Vzz_axis": "at 90° to the line to its nearest atom, an H", "isotope": "17O", "quadrupole_coupling_size_MHz": 10.1, "highest_NQR_line_MHz": 2.71}, "O6": {"Vzz_1e21_V_per_m2": -15.9, "asymmetry": 0.95, "Vzz_axis": "at 89° to the line to its nearest atom, an H", "isotope": "17O", "quadrupole_coupling_size_MHz": 9.87, "highest_NQR_line_MHz": 2.63}}}, "structure": {"cell": {"a": 4.826, "b": 18.212, "c": 4.911, "beta": 118.12}, "sites": [["C", "2a", 0.0824, 0, 0.3153], ["C", "2a", 0.0812, 0.1392, 0.3671], ["C", "2a", 0.1251, 0.8615, 0.3388], ["C", "2a", 0.2455, 0.2104, 0.3669], ["C", "2a", 0.2545, 0.0721, 0.3358], ["C", "2a", 0.2836, 0.9332, 0.3357], ["H", "2a", 0.0831, 0.1359, 0.5911], ["H", "2a", 0.1306, 0.4986, 0.9085], ["H", "2a", 0.1432, 0.9757, 0.742], ["H", "2a", 0.1258, 0.8563, 0.5619], ["H", "2a", 0.1054, 0.2564, 0.3783], ["H", "2a", 0.2368, 0.3069, 0.978], ["H", "2a", 0.2633, 0.8162, 0.318], ["H", "2a", 0.2798, 0.6175, 0.0577], ["H", "2a", 0.2777, 0.0772, 0.1247], ["H", "2a", 0.2918, 0.5457, 0.4478], ["H", "2a", 0.462, 0.1927, 0.1171], ["H", "2a", 0.4761, 0.2121, 0.5723], ["H", "2a", 0.5052, 0.9356, 0.5527], ["H", "2a", 0.53, 0.9067, 0.116], ["O", "2a", 0.0192, 0.4953, 0.4576], ["O", "2a", 0.1874, 0.3585, 0.9086], ["O", "2a", 0.24, 0.6403, 0.861], ["O", "2a", 0.2758, 0.2201, 0.0939], ["O", "2a", 0.348, 0.9376, 0.082], ["O", "2a", 0.4423, 0.5733, 0.4027]], "relaxed_in": "r²SCAN+rVV10", "starting_structure": "a measured one from the Crystallography Open Database"}, "ground_state": {"method": "r²SCAN+rVV10", "program": "dft", "energy_above_hull_meV_per_atom": 179, "magnetic_order": "none"}, "notes_on_the_results": {"notes": ["By Löwdin's projections, O3's p orbital along the axis of Vzz holds 1.92 electrons, and the two across it 1.50 each on average; O5's p orbital along the axis of Vzz holds 1.93 electrons, and the two across it 1.50 each on average; O6's p orbital along the axis of Vzz holds 1.92 electrons, and the two across it 1.50 each on average. These counts move charge from anions to cations, so they compare only between sites with like neighbours, and to about 0.03 electron. In our tests such counts followed large changes of a gradient, but not always those of about 10%.", "Where the asymmetry is near 1, Vzz's sign and axis say little."]}, "run_times": {"this_property": ["r²SCAN+rVV10 single point with electric field gradients (52 atoms, 128 k-points): 19 s on 16 vCPUs (AMD EPYC).", "r²SCAN+rVV10 single point (52 atoms, 128 k-points): 33 s on 16 vCPUs (AMD EPYC).", "Together these used 14 vCPU-minutes."]}}